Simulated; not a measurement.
{"formula": "Sr3MnTi2O9", "space_group": "P-3m1", "property": "electric field gradients and quadrupole couplings", "method": {"name": "r²SCAN+U (U = 1.7 eV on Mn and 1.4 eV on Ti)", "program": "dft", "known_error": "In our tests on 74 crystals, none a known magnet or with a U, 83 quadrupole couplings lay typically 10% from the measured ones, but small ones can be far off, and in four salts with nearly degenerate d orbitals Fe's Mössbauer splittings were mostly 1.6 to 3 times too large."}, "notes": ["The gradients are for atoms at rest. Vzz is the tensor's principal value of largest size. A coupling is the size of eQVzz/h, for the isotope's tabulated quadrupole moment Q (Stone, IAEA, INDC(NDS)-0833, 2021). A site's number counts its element's sites in the structure's order.", "The gradients are those of the magnetic state, whose order, uneven filling of the orbitals or slight distortion can give a site a gradient or an asymmetry that the structure's symmetry forbids. Where it makes a site's atoms differ, the largest is given. An NQR line leaves out the hyperfine field of that order, which would split it.", "The remaining notes are on the crystal's structure and ground state.", "In our tests on oxides, the gap in r²SCAN with a U missed measured ones by 0.5 eV on average, and was about as often too wide as too narrow.", "r²SCAN+U can choose the wrong magnetic order, or give one to a crystal that really has none."], "caution": "The crystal's structure or ground state is in some doubt; see the notes after the results.", "structure": {"cell": {"a": 5.473, "c": 6.705}, "sites": [["Sr", "1a", 0, 0, 0], ["Sr", "2d", "1/3", "2/3", 0.3359], ["Mn", "1b", 0, 0, 0.5], ["Ti", "2d", "1/3", "2/3", 0.8301], ["O", "3e", 0.5, 0, 0], ["O", "6i", 0.1639, 0.8361, 0.6634]], "relaxed_in": "r²SCAN+U (U = 1.7 eV on Mn and 1.4 eV on Ti)", "starting_structure": "a calculated one from the Alexandria database"}, "values": {"sites": {"Sr1": {"Vzz_1e21_V_per_m2": -0.4, "asymmetry": 0.0, "isotope": "87Sr", "quadrupole_coupling_size_MHz": 2.94, "highest_NQR_line_MHz": 0.49}, "Sr2": {"Vzz_1e21_V_per_m2": 0.22, "asymmetry": 0.01, "isotope": "87Sr", "quadrupole_coupling_size_MHz": 1.64, "highest_NQR_line_MHz": 0.274}, "Mn": {"Vzz_1e21_V_per_m2": 0.057, "asymmetry": 0.62, "Vzz_axis": "at 48° to its shortest bond (to O)", "isotope": "55Mn", "quadrupole_coupling_size_MHz": 0.456, "highest_NQR_line_MHz": 0.129}, "Ti": {"Vzz_1e21_V_per_m2": -0.08, "asymmetry": 0.03, "isotope": "49Ti", "quadrupole_coupling_size_MHz": 0.478, "highest_NQR_line_MHz": 0.102}, "O1": {"Vzz_1e21_V_per_m2": 2.7, "asymmetry": 0.02, "isotope": "17O", "quadrupole_coupling_size_MHz": 1.67, "highest_NQR_line_MHz": 0.502}, "O2": {"Vzz_1e21_V_per_m2": 7.14, "asymmetry": 0.01, "isotope": "17O", "quadrupole_coupling_size_MHz": 4.42, "highest_NQR_line_MHz": 1.33}}}, "ground_state": {"method": "r²SCAN+U", "program": "dft", "energy_above_hull_meV_per_atom": 0, "magnetic_order": "antiferromagnetic"}, "notes_on_the_results": {"notes": ["By Löwdin's projections, Mn's d orbitals hold 4.96 electrons, and dxy + dx²−y² − (dxz + dyz)/2 − dz² is 0.00, with z along the axis of Vzz. These counts move charge from anions to cations, so they compare only between sites with like neighbours, and to about 0.03 electron. A positive imbalance makes Vzz more positive, but uneven p orbitals, which aren't counted, often outweigh it.", "The remaining notes are on the crystal's structure and ground state.", "A non-collinear magnetic order, of which none was calculated, is likely to be lower."]}, "run_times": {"this_property": ["r²SCAN+U single point with electric field gradients (30 atoms, 144 k-points, spin-polarised): 30 s on 16 vCPUs (AMD EPYC).", "r²SCAN+U single point (30 atoms, 144 k-points, spin-polarised): 53 s on 16 vCPUs (AMD EPYC).", "Together these used 22 vCPU-minutes."]}}